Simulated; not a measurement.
{"material": "amorphous SiO₂/largely crystalline HfO₂ with an oxide layer of 75% Mg and 25% Sr", "family": "dipole layers between amorphous silica and largely crystalline hafnia", "design": {"dopant": "Sr", "codopant": "Mg", "share": 75}, "added_cations_1e14_per_cm2": {"Mg": 5.44, "Sr": 1.81}, "method": "Learned potentials made this structure. NEP89 quenched the two films, and PET-MAD relaxed them, and then, with every mass set to 25 u, melted the middle of the stack at 5000 K, held it at 3200 K for 4.5 ps, cooled it to 1400 K in 9 ps and then to 100 K, and relaxed it. r²SCAN at 500 eV (PAW, Γ point, dipole correction) then relaxed it for up to 12 steps, towards 0.12 eV/Å. Atoms tagged 0 stayed where the potentials put them, and those tagged 2 moved as one body. The undoped stacks' and crystalline oxides' values were calculated beforehand in the DFT code, with the same PAW files. A threshold shift is the vacuum step of a blank, which is the same stack with a layer of HfO₂, less this stack's.", "check_against_measurements": "This method missed its check: for six elements, differences between mean shifts were 0.32 V off, where 0.25 was allowed and predicting no change gives 0.44. That supports a large change's direction, and not its size. The other quantities are unchecked. Measured with Sr alone, in other stacks: the most negative of five caps of unknown dose (Kirsch et al., Applied Physics Letters, 2008), whose shifts were 0.25 to 0.6 V in size (Sivasubramani et al., VLSI Symposium 2007).", "limits": "There is no silicon channel, gate metal or fixed charge, and the layer was put at the interface by hand. The potentials have no explicit long-range electrostatics. PET-MAD's energies favour large dipoles more than r²SCAN's do, so it probably exaggerates differences between layers. The slab's free faces can set its gap. The melt's height is fixed by an assumed volume for each oxide, which the added thickness mostly repeats.", "note": "This is one small glass. Its step scatters from glass to glass by 0.6 to 1.2 V, depending on the layer, so only the mean of many is a prediction. A state's shares are as the DFT code divides it among the atoms, and another division would give other shares.", "zero_of_the_shifts": "The blank only adds HfO₂ to HfO₂, which should shift nothing, yet its vacuum step lies 0.26 ± 0.05 V from that of the stack with no layer, for an unknown cause. So the zero of these shifts is unsure by about that much, and those from the blank were mostly more negative than the measured ones.", "threshold_shift_of_all_cells_V": {"mean": -0.595, "standard_error": 0.08, "cells": 128, "mean_from_the_stack_with_no_layer": -0.33}, "r2SCAN": {"vacuum_step_hafnia_less_silica_eV": -0.284, "slab_gap_eV": 4.205, "highest_filled_state_shares": {"O": 0.95, "Si": 0.0, "Hf": 0.05, "Mg": 0.0, "Sr": 0.0}, "lowest_empty_state_shares": {"O": 0.62, "Si": 0.34, "Hf": 0.01, "Mg": 0.01, "Sr": 0.02}, "threshold_shift_V": -0.682, "largest_force_left_eV_per_angstrom": 0.108, "dopants": {"Mg": {"effective_coordination_number": 4.03, "oxygen_bond_angstrom": 1.997, "share_of_its_oxygens_on_Si": 0.67, "share_of_its_oxygens_on_Hf": 0.57}, "Sr": {"effective_coordination_number": 4.85, "oxygen_bond_angstrom": 2.489, "share_of_its_oxygens_on_Si": 0.4, "share_of_its_oxygens_on_Hf": 0.6}}, "Si_O_Si_bridges": 41, "oxygens_on_one_Si": 14, "O_O_bonds": 0}, "HSE06_on_that_structure": {"vacuum_step_hafnia_less_silica_eV": -0.366, "slab_gap_eV": 5.2}, "structure_from_the_learned_potentials": {"cell_angstrom": [10.5, 10.5, 28.0], "elements": "O Si Si Si O O O Si O O O O O O O Si O O Si Si O O Si O O Si O O Si O Si O Si O Si O O O Si O O O O O Si Si O O O Si O O O O Si O O Si O O O O O Si O Si O Si Si Si O O O O Hf O O O Hf Hf O Hf O Hf Hf O O Hf O O O O Hf O O O O Hf Hf O O O Hf O O Hf O O O O Hf O Hf Hf O O Hf Hf Hf O O O O O O O O O Hf O O Hf Hf Hf Hf O O O O Hf O O O O O O O O Mg O O O Mg Sr Sr Mg O Mg Mg Mg", "tags": "0001010110010101001110110111000101111000000100001001010101111010110001011212121111122222121211121222222211212221121212112122121111212212112221111111111111111111", "positions_angstrom": [[7.743, 0.365, 5.418], [9.655, 6.299, 8.037], [7.18, 1.645, 6.293], [8.556, 5.505, 10.734], [1.966, 5.513, 5.62], [2.506, 3.334, 9.56], [10.245, 7.582, 7.252], [2.301, 9.642, 10.157], [0.792, 9.653, 10.763], [6.762, 8.245, 5.223], [7.498, 1.3, 7.871], [0.515, 2.091, 10.831], [8.402, 5.485, 7.386], [6.641, 1.287, 12.154], [0.429, 5.288, 7.958], [10.306, 3.402, 11.496], [3.124, 0.401, 6.644], [3.268, 7.054, 7.382], [0.099, 9.976, 12.184], [2.32, 4.88, 12.443], [9.282, 4.041, 10.437], [9.973, 4.476, 5.666], [5.9, 8.222, 13.252], [3.225, 5.817, 11.446], [5.882, 6.712, 7.211], [2.779, 6.069, 14.877], [9.209, 6.543, 9.59], [0.226, 8.628, 13.058], [1.796, 0.036, 7.514], [5.55, 1.588, 6.094], [4.544, 6.226, 7.969], [4.64, 6.546, 9.542], [3.195, 3.532, 8.061], [9.021, 5.884, 12.295], [6.305, 2.005, 13.655], [4.229, 6.109, 14.274], [1.675, 5.864, 13.617], [1.057, 1.199, 8.409], [6.973, 10.341, 8.42], [4.412, 6.795, 5.084], [4.245, 4.676, 7.586], [9.366, 8.758, 5.232], [4.045, 2.17, 8.169], [6.574, 2.506, 17.065], [7.913, 9.271, 5.812], [8.308, 4.665, 5.989], [7.144, 5.593, 5.185], [2.264, 9.379, 8.56], [2.762, 0.72, 10.358], [2.872, 6.86, 5.804], [5.365, 10.351, 8.062], [7.001, 5.242, 10.709], [7.734, 9.245, 7.461], [7.027, 9.139, 12.46], [6.051, 6.814, 5.599], [0.984, 4.492, 11.666], [7.751, 3.126, 5.963], [7.443, 10.429, 11.626], [9.055, 0.11, 11.972], [3.219, 8.489, 10.814], [0.851, 5.665, 17.256], [1.903, 3.441, 7.049], [0.677, 0.489, 13.308], [0.908, 4.65, 6.526], [3.2, 3.668, 12.974], [4.086, 7.124, 10.972], [0.64, 10.018, 6.543], [0.274, 8.526, 6.052], [4.538, 0.976, 7.212], [1.714, 1.867, 9.783], [1.712, 7.989, 5.414], [7.23, 10.232, 10.014], [7.902, 5.045, 15.385], [2.233, 5.83, 21.095], [10.197, 2.228, 18.761], [10.206, 2.334, 20.888], [3.226, 6.181, 18.03], [2.234, 9.33, 21.098], [5.017, 2.28, 18.538], [4.995, 5.8, 18.77], [7.531, 1.491, 14.597], [10.116, 5.66, 18.764], [2.364, 0.112, 15.554], [3.699, 9.329, 22.495], [6.364, 0.586, 21.393], [7.479, 2.337, 21.096], [4.951, 5.835, 20.911], [6.364, 7.584, 21.394], [8.811, 1.045, 17.954], [4.994, 0.583, 22.868], [6.399, 3.635, 13.433], [7.809, 4.086, 22.912], [8.134, 7.272, 15.927], [5.868, 5.609, 16.931], [0.947, 4.046, 19.278], [7.476, 9.335, 21.098], [4.877, 1.633, 14.284], [3.699, 2.328, 22.495], [8.956, 2.334, 22.476], [10.248, 7.584, 22.843], [7.808, 0.587, 22.911], [10.204, 5.833, 20.888], [3.698, 5.829, 22.493], [4.951, 9.334, 20.912], [0.656, 7.454, 19.2], [2.215, 0.544, 17.564], [2.551, 7.578, 22.911], [6.245, 0.628, 19.29], [2.551, 4.079, 22.911], [4.994, 7.58, 22.868], [1.119, 0.579, 21.376], [3.562, 2.342, 16.914], [1.873, 7.6, 17.535], [1.119, 4.079, 21.373], [6.776, 7.271, 14.311], [2.551, 0.579, 22.916], [7.407, 4.308, 17.304], [8.956, 5.833, 22.476], [2.31, 4.077, 17.612], [6.327, 4.176, 19.16], [10.249, 4.081, 22.844], [8.523, 6.413, 17.765], [10.246, 0.584, 22.844], [4.994, 4.083, 22.869], [5.816, 7.666, 19.163], [4.952, 2.336, 20.912], [5.566, 10.4, 16.822], [9.864, 7.612, 15.18], [5.05, 9.574, 18.673], [3.848, 3.938, 18.899], [2.234, 2.328, 21.097], [0.592, 9.552, 15.036], [1.118, 7.58, 21.373], [8.955, 9.333, 22.476], [7.563, 0.542, 16.479], [7.478, 5.834, 21.096], [3.247, 9.026, 17.935], [9.035, 3.898, 18.397], [7.809, 7.584, 22.91], [6.364, 4.085, 21.394], [10.204, 9.334, 20.888], [1.06, 2.358, 17.298], [7.817, 9.032, 16.768], [3.728, 0.742, 18.914], [9.558, 3.072, 12.907], [9.51, 0.15, 15.376], [4.834, 9.118, 13.958], [2.715, 4.61, 15.674], [4.332, 10.418, 15.187], [5.288, 7.338, 11.995], [0.882, 0.602, 19.221], [0.781, 9.335, 17.095], [10.366, 6.797, 13.379], [5.203, 3.956, 11.255], [9.397, 9.256, 18.693], [3.453, 2.895, 14.831], [2.206, 7.437, 15.54], [9.41, 1.343, 13.802], [8.237, 4.445, 13.474], [5.898, 5.525, 14.874]]}, "structure_after_r2SCAN": {"cell_angstrom": [10.5, 10.5, 28.0], "elements": "O Si Si Si O O O Si O O O O O O O Si O O Si Si O O Si O O Si O O Si O Si O Si O Si O O O Si O O O O O Si Si O O O Si O O O O Si O O Si O O O O O Si O Si O Si Si Si O O O O Hf O O O Hf Hf O Hf O Hf Hf O O Hf O O O O Hf O O O O Hf Hf O O O Hf O O Hf O O O O Hf O Hf Hf O O Hf Hf Hf O O O O O O O O O Hf O O Hf Hf Hf Hf O O O O Hf O O O O O O O O Mg O O O Mg Sr Sr Mg O Mg Mg Mg", "tags": "0001010110010101001110110111000101111000000100001001010101111010110001011212121111122222121211121222222211212221121212112122121111212212112221111111111111111111", "positions_angstrom": [[7.743, 0.365, 5.418], [9.655, 6.299, 8.037], [7.18, 1.645, 6.293], [8.447, 5.494, 10.639], [1.966, 5.513, 5.62], [2.513, 3.33, 9.556], [10.245, 7.582, 7.252], [2.271, 9.652, 10.152], [0.733, 9.669, 10.66], [6.762, 8.245, 5.223], [7.498, 1.3, 7.871], [0.466, 2.117, 10.764], [8.402, 5.485, 7.386], [6.581, 1.279, 12.033], [0.429, 5.288, 7.958], [10.221, 3.429, 11.37], [3.124, 0.401, 6.644], [3.268, 7.054, 7.382], [0.028, 9.981, 12.073], [2.198, 4.873, 12.259], [9.141, 4.008, 10.331], [9.973, 4.476, 5.666], [5.868, 8.203, 13.157], [3.155, 5.822, 11.328], [5.882, 6.712, 7.211], [2.725, 6.042, 14.671], [9.185, 6.549, 9.568], [0.122, 8.616, 12.915], [1.796, 0.036, 7.514], [5.55, 1.588, 6.094], [4.544, 6.226, 7.969], [4.618, 6.585, 9.515], [3.195, 3.532, 8.061], [8.902, 5.856, 12.196], [6.245, 2.011, 13.516], [4.168, 6.043, 14.035], [1.577, 5.838, 13.452], [1.057, 1.199, 8.409], [6.973, 10.341, 8.42], [4.412, 6.795, 5.084], [4.245, 4.676, 7.586], [9.366, 8.758, 5.232], [4.045, 2.17, 8.169], [6.561, 2.492, 16.87], [7.913, 9.271, 5.812], [8.308, 4.665, 5.989], [7.144, 5.593, 5.185], [2.264, 9.379, 8.56], [2.736, 0.726, 10.369], [2.872, 6.86, 5.804], [5.365, 10.351, 8.062], [6.894, 5.256, 10.538], [7.734, 9.245, 7.461], [7.019, 9.133, 12.423], [6.051, 6.814, 5.599], [0.862, 4.575, 11.438], [7.751, 3.126, 5.963], [7.401, 10.423, 11.58], [9.004, 0.139, 11.88], [3.171, 8.503, 10.829], [0.833, 5.658, 17.023], [1.903, 3.441, 7.049], [0.64, 0.489, 13.176], [0.908, 4.65, 6.526], [3.028, 3.611, 12.761], [4.038, 7.135, 10.935], [0.64, 10.018, 6.543], [0.274, 8.526, 6.052], [4.538, 0.976, 7.212], [1.702, 1.871, 9.778], [1.712, 7.989, 5.414], [7.205, 10.176, 9.987], [7.883, 5.019, 15.235], [2.235, 5.823, 20.863], [10.198, 2.222, 18.534], [10.208, 2.328, 20.656], [3.224, 6.165, 17.782], [2.236, 9.324, 20.866], [4.995, 2.265, 18.334], [4.976, 5.794, 18.556], [7.483, 1.506, 14.443], [10.122, 5.65, 18.541], [2.32, 0.131, 15.35], [3.702, 9.322, 22.263], [6.366, 0.58, 21.161], [7.481, 2.331, 20.864], [4.954, 5.829, 20.679], [6.366, 7.578, 21.162], [8.804, 1.038, 17.768], [4.997, 0.576, 22.636], [6.337, 3.638, 13.285], [7.812, 4.08, 22.68], [8.063, 7.262, 15.805], [5.852, 5.599, 16.729], [0.95, 4.04, 19.048], [7.479, 9.329, 20.866], [4.802, 1.638, 14.091], [3.702, 2.322, 22.263], [8.958, 2.328, 22.244], [10.251, 7.578, 22.611], [7.81, 0.581, 22.679], [10.207, 5.827, 20.656], [3.701, 5.823, 22.261], [4.953, 9.328, 20.68], [0.669, 7.442, 18.971], [2.21, 0.534, 17.368], [2.554, 7.572, 22.68], [6.25, 0.612, 19.044], [2.554, 4.073, 22.679], [4.997, 7.574, 22.637], [1.122, 0.573, 21.144], [3.541, 2.335, 16.716], [1.879, 7.589, 17.316], [1.122, 4.073, 21.142], [6.715, 7.237, 14.197], [2.553, 0.572, 22.684], [7.394, 4.286, 17.128], [8.958, 5.827, 22.244], [2.301, 4.068, 17.402], [6.322, 4.174, 18.946], [10.252, 4.074, 22.612], [8.495, 6.406, 17.614], [10.249, 0.578, 22.612], [4.997, 4.076, 22.638], [5.805, 7.653, 18.935], [4.954, 2.33, 20.68], [5.522, 10.416, 16.603], [9.793, 7.6, 15.059], [5.045, 9.555, 18.448], [3.841, 3.936, 18.687], [2.236, 2.322, 20.866], [0.545, 9.541, 14.877], [1.121, 7.574, 21.142], [8.958, 9.327, 22.244], [7.521, 0.548, 16.324], [7.481, 5.828, 20.865], [3.25, 9.021, 17.689], [9.05, 3.884, 18.152], [7.812, 7.577, 22.678], [6.366, 4.078, 21.162], [10.207, 9.328, 20.656], [1.037, 2.354, 17.059], [7.738, 9.024, 16.622], [3.723, 0.722, 18.715], [9.537, 3.094, 12.809], [9.453, 0.129, 15.226], [4.784, 9.095, 13.827], [2.669, 4.582, 15.457], [4.28, 10.421, 15.009], [5.284, 7.321, 11.898], [0.881, 0.598, 18.991], [0.768, 9.32, 16.9], [10.264, 6.788, 13.262], [5.105, 3.972, 11.155], [9.397, 9.241, 18.481], [3.32, 2.826, 14.623], [2.181, 7.428, 15.316], [9.392, 1.364, 13.695], [8.184, 4.419, 13.378], [5.832, 5.494, 14.716]]}, "run_times": ["melt and quench of 2 cells with the learned potential PET-MAD, 64 runs (160 atoms): 2,382 to 5,599 s each on 4 vCPUs (AMD EPYC, Intel Xeon).", "r²SCAN relaxation, 128 runs (160 atoms): 110 to 929 s each on 16 vCPUs (AMD EPYC, Intel Xeon).", "HSE06 single point, 4 runs (160 atoms): 426 to 671 s each on 16 vCPUs (AMD EPYC)."]}